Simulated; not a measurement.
{"formula": "NiCo5S8", "space_group": "F-43m", "property": "lattice thermal conductivity", "of": {"temperature_K": 600}, "method": {"name": "the phonons' Boltzmann equation with three-phonon, four-phonon and isotope scattering but none by electrons or spins, and wave-like tunnelling between branches, on forces from r²SCAN", "program": "The DFT code, phono3py 4.13 and FourPhonon 1.3, with our own scripts for the force constants", "known_error": "In our test on six metals, against the lattice's part in published calculations that have the electrons' scattering, three came within 15% and three were about 2 to 4 times too high, and four carbides and nitrides that we checked for their high values were 4 to 9 times too high."}, "notes": ["The crystal is taken as perfectly ordered, and any mixing of its elements on one kind of site, as in a solid solution, would usually lower the conductivity, and greatly if their masses differ widely.", "The conductivity is a mean over directions, for the perfect lattice as it is at 0 K, whether or not that survives to this temperature.", "The force constants were fitted to the forces in 56 randomly displaced supercells, without the long-range forces of Born charges, which need a gap.", "In r²SCAN the crystal has no gap, or one of under 0.1 eV. Heat that electrons carry, which is most of a good metal's, is left out, and so is their scattering of phonons. In our test, InAs, InSb and black phosphorus, whose calculated gaps are under 0.1 eV, came within 13% of their measured conductivities. Cu, TiC and θ-TaN came within 15% of the lattice's part in published calculations that have that scattering, but W was 4 times as high. Al was about 2 to 3.5 times as high as published even without it.", "The strongest bonds set the cubic forces' share, which says little of a loosely held atom.", "The carriers' medians are weighted by the heat that each mode carries, and that of the free path needn't be the product of the other two. These medians follow whichever modes still carry the heat, so more scattering can raise them.", "Branches are counted from the lowest at each wavevector.", "The phonons' mesh has 729 wavevectors, and a listed mode's share of the heat is that of all its equivalent wavevectors together. The modes nearest Γ also stand for the longer waves that the mesh misses, so their shares, and those of the lowest frequencies, depend on the mesh.", "Tunnelling between branches is in the conductivity, and is left out of the shares of the heat and of the medians. Tunnelling isn't calculated again for any figure in grains, with one isotope or without four-phonon scattering.", "The grains' walls are taken to scatter every phonon.", "The heat capacity and the diffusivity too are the vibrations' alone.", "The supercells' electrons are smeared by 0.2 eV, which weakens any anomaly that comes from the Fermi surface.", "Wavevectors q are in the reciprocal axes of the conventional cell.", "The remaining notes are on the crystal's structure and ground state.", "Without a U, r²SCAN can turn an insulating sulfide or selenide with moments into a metal, as r²SCAN did GaV₄S₈ in our tests, though most such metals had no gap in HSE06 either.", "r²SCAN can give a metal moments that are too large, or that the real one lacks, and can choose the wrong order."], "caution": "Some of these results are doubtful; see the notes after them.", "structure": {"cell": {"a": 9.374}, "sites": [["Ni", "4a", 0, 0, 0], ["Co", "4c", 0.25, 0.25, 0.25], ["Co", "16e", 0.6256, 0.6256, 0.6256], ["S", "16e", 0.3858, 0.3858, 0.3858], ["S", "16e", 0.865, 0.865, 0.865]], "relaxed_in": "r²SCAN", "starting_structure": "a calculated one from the Materials Project"}, "values": {"conductivity_W_per_m_K": 9.0, "isotopically_pure_conductivity_W_per_m_K": 9.1, "conductivity_in_100_nm_grains_W_per_m_K": 5.9, "lattice_thermal_diffusivity_mm2_per_s": 3.3, "isochoric_heat_capacity_MJ_per_m3_K": 2.71, "heat_carriers": {"median_free_path_nm": 38, "median_speed_km_per_s": 3.2, "median_lifetime_ps": 10, "percent_of_heat_capacity_that_carries_half_the_heat": 1.2}, "frequency_below_which_heat_is_carried_cm-1": {"50%": 76, "90%": 179}, "percent_of_heat_by_frequency_cm-1": {"0 to 25": 7, "25 to 50": 25, "50 to 75": 15, "75 to 100": 23, "100 to 125": 11, "125 to 150": 5, "150 to 175": 3, "175 to 200": 3, "200 to 225": 2, "225 to 250": 2, "over 250": 4}, "percent_of_heat_by_branch": {"1": 27, "2": 33, "3": 23, "4": 2, "5": 2, "6": 1, "7 to 42": 12}, "modes_that_carry_the_most_heat": [{"branch": 3, "at": "q = (1/9, 1/9, 1/9)", "equivalent_wavevectors": 8, "frequency_cm-1": 41, "speed_km_per_s": 6.0, "lifetime_ps": 34, "percent_of_heat": 5.6}, {"branch": 1, "at": "q = (1/9, 1/9, 1/9)", "equivalent_wavevectors": 8, "frequency_cm-1": 22, "speed_km_per_s": 3.2, "lifetime_ps": 75, "percent_of_heat": 3.7}, {"branch": 2, "at": "q = (1/9, 1/9, 1/9)", "equivalent_wavevectors": 8, "frequency_cm-1": 22, "speed_km_per_s": 3.2, "lifetime_ps": 75, "percent_of_heat": 3.7}, {"branch": 1, "at": "q = (1/3, 1/9, 1/9)", "equivalent_wavevectors": 24, "frequency_cm-1": 44, "speed_km_per_s": 3.2, "lifetime_ps": 33, "percent_of_heat": 3.5}, {"branch": 2, "at": "q = (2/9, 2/9, 0)", "equivalent_wavevectors": 12, "frequency_cm-1": 39, "speed_km_per_s": 3.5, "lifetime_ps": 47, "percent_of_heat": 3.1}, {"branch": 2, "at": "q = (1/3, 1/9, 1/9)", "equivalent_wavevectors": 24, "frequency_cm-1": 44, "speed_km_per_s": 3.5, "lifetime_ps": 22, "percent_of_heat": 2.7}, {"branch": 2, "at": "q = (2/9, 0, 0)", "equivalent_wavevectors": 6, "frequency_cm-1": 27, "speed_km_per_s": 3.4, "lifetime_ps": 69, "percent_of_heat": 2.6}, {"branch": 1, "at": "q = (2/9, 0, 0)", "equivalent_wavevectors": 6, "frequency_cm-1": 27, "speed_km_per_s": 3.4, "lifetime_ps": 69, "percent_of_heat": 2.6}], "heat_capacity_weighted_anharmonic_linewidth_percent_of_frequency": 1.3, "cubic_forces_at_classical_thermal_displacements_percent_of_harmonic": 24, "four_phonon_percent_of_heat_carrying_phonons_scattering": 6, "tunnelling_percent_of_conductivity": 4}, "ground_state": {"method": "r²SCAN", "program": "dft", "energy_above_hull_meV_per_atom": 7, "magnetic_order": "ferrimagnetic"}, "notes_on_the_results": {"notes": ["Its phonons live so long that scattering by electrons, which is left out, may well dominate. So the conductivity may be several times too high, and fall too fast with temperature.", "The forces are those of its ferrimagnetic order at 0 K. Heat that the spins carry is left out, and so is their scattering of phonons.", "The conductivity would be 7% higher without four-phonon scattering, and 1% lower in the relaxation-time approximation.", "Our own correction for the longest sound waves, which phono3py's mesh samples poorly, gives 11% of the conductivity.", "A separate calculation of its harmonic spectrum, by frozen waves, found no imaginary mode at its own wavevectors."]}, "run_times": {"this_property": ["Drawing of randomly displaced supercells: 1 s on 4 vCPUs (AMD EPYC).", "r²SCAN single point, 60 runs (spin-polarised): from 2.4 min (42 atoms, 36 k-points) to 53 min (70 atoms, 72 k-points) on 16 vCPUs, summing to 9.0 h.", "phono3py and FourPhonon, phonon Boltzmann transport with three-phonon scattering and randomly sampled four-phonon processes, after a fit of force constants to given forces (14 atoms, 729 three-phonon q-points): 88 s on 16 vCPUs (AMD EPYC).", "Together these used 145 vCPU-hours."]}}